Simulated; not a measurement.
{"formula": "Na3Ni3AsO8", "space_group": "P-1", "property": "electric field gradients and quadrupole couplings", "method": {"name": "r²SCAN+U (U = 2.4 eV on Ni)", "program": "our DFT code", "known_error": "In our tests on 74 crystals, none a known magnet or with a U, 83 quadrupole couplings lay typically 10% from the measured ones, but small ones can be far off, and in four salts with nearly degenerate d orbitals Fe's Mössbauer splittings were mostly 1.6 to 3 times too large."}, "notes": ["The gradients are for atoms at rest. Vzz is the tensor's principal value of largest size. A coupling is the size of eQVzz/h, for the isotope's tabulated quadrupole moment Q (Stone, IAEA, INDC(NDS)-0833, 2021). A site's number counts its element's sites in the structure's order.", "The gradients are those of the magnetic state, whose order, uneven filling of the orbitals or slight distortion can give a site a gradient or an asymmetry that the structure's symmetry forbids. Where it makes a site's atoms differ, the largest is given. An NQR line leaves out the hyperfine field of that order, which would split it.", "The remaining notes are on the crystal's structure and ground state.", "In our tests on oxides of divalent Mn or Ni, the gap in r²SCAN with a U was mostly too narrow, by up to 1.8 eV.", "r²SCAN+U can choose the wrong magnetic order, or give one to a crystal that really has none."], "caution": "Some of these results are doubtful; see the notes after them.", "values": {"sites": {"Na1": {"Vzz_1e21_V_per_m2": -2.06, "asymmetry": 0.28, "isotope": "23Na", "quadrupole_coupling_size_MHz": 5.18, "highest_NQR_line_MHz": 2.62}, "Na2": {"Vzz_1e21_V_per_m2": -2.08, "asymmetry": 0.56, "isotope": "23Na", "quadrupole_coupling_size_MHz": 5.24, "highest_NQR_line_MHz": 2.75}, "Na3": {"Vzz_1e21_V_per_m2": -1.97, "asymmetry": 0.39, "isotope": "23Na", "quadrupole_coupling_size_MHz": 4.96, "highest_NQR_line_MHz": 2.54}, "Ni1": {"Vzz_1e21_V_per_m2": -5.48, "asymmetry": 0.11, "isotope": "61Ni", "quadrupole_coupling_size_MHz": 21.5, "highest_NQR_line_MHz": 10.7}, "Ni2": {"Vzz_1e21_V_per_m2": -2.5, "asymmetry": 0.72, "isotope": "61Ni", "quadrupole_coupling_size_MHz": 9.8, "highest_NQR_line_MHz": 5.3}, "Ni3": {"Vzz_1e21_V_per_m2": -1.53, "asymmetry": 0.54, "isotope": "61Ni", "quadrupole_coupling_size_MHz": 5.98, "highest_NQR_line_MHz": 3.13}, "As": {"Vzz_1e21_V_per_m2": -6.5, "asymmetry": 0.37, "Vzz_axis": "towards a neighbouring O", "isotope": "75As", "quadrupole_coupling_size_MHz": 48.9, "highest_NQR_line_MHz": 25.0}, "O1": {"Vzz_1e21_V_per_m2": -8.05, "asymmetry": 0.48, "isotope": "17O", "quadrupole_coupling_size_MHz": 4.98, "highest_NQR_line_MHz": 1.44}, "O2": {"Vzz_1e21_V_per_m2": 7.08, "asymmetry": 0.86, "isotope": "17O", "quadrupole_coupling_size_MHz": 4.38, "highest_NQR_line_MHz": 1.19}, "O3": {"Vzz_1e21_V_per_m2": -8.15, "asymmetry": 0.82, "isotope": "17O", "quadrupole_coupling_size_MHz": 5.05, "highest_NQR_line_MHz": 1.37}, "O4": {"Vzz_1e21_V_per_m2": 9.37, "asymmetry": 0.18, "isotope": "17O", "quadrupole_coupling_size_MHz": 5.8, "highest_NQR_line_MHz": 1.73}}}, "structure": {"cell": {"a": 5.832, "b": 5.864, "c": 6.342, "alpha": 91.05, "beta": 116.71, "gamma": 119.54}, "sites": [["Na", "1a", 0, 0, 0], ["Na", "1c", 0, 0.5, 0], ["Na", "1d", 0.5, 0, 0], ["Ni", "1b", 0, 0, 0.5], ["Ni", "1g", 0, 0.5, 0.5], ["Ni", "1h", 0.5, 0.5, 0.5], ["As", "1f", 0.5, 0, 0.5], ["O", "2i", 0.0289, 0.2606, 0.3203], ["O", "2i", 0.0675, 0.8031, 0.3083], ["O", "2i", 0.4489, 0.7482, 0.6811], ["O", "2i", 0.4903, 0.2196, 0.6972]], "relaxed_in": "r²SCAN+U (U = 2.4 eV on Ni)", "starting_structure": "a calculated one from the Alexandria database"}, "ground_state": {"method": "r²SCAN+U", "program": "our DFT code", "energy_above_hull_meV_per_atom": 54, "magnetic_order": "ferromagnetic", "kind_of_order_is_decided_in_this_method": false}, "notes_on_the_results": {"notes": ["By Löwdin's projections, As's p orbital along the axis of Vzz holds 0.69 electrons, and the two across it 0.68 each on average. These counts move charge from anions to cations, so they compare only between sites with like neighbours, and to about 0.03 electron. In our tests an imbalance of under 0.2 electron followed the gradient poorly.", "The gradient at Ni1, Ni2 and Ni3 is less sure than the known error says. In our repeats of gradients over 0.3 × 10²¹ V/m² that passed our other checks, our DFT code's and VASP's sizes differed by over a quarter at 17 of 48 sites of Ni and 12 of 44 of Ir, against 4% of all others.", "Where the asymmetry is near 1, Vzz's sign and axis say little.", "The remaining notes are on the crystal's structure and ground state.", "The crystal's relaxation began in space group C2/m with 15 atoms in the primitive cell, and didn't keep that symmetry.", "The magnetic order is undecided, since an order that lay near or below parallel spins in rougher runs has no final run on this structure.", "The electrons with a U may settle in several states, and this is the lowest that a search found in this cell."]}, "run_times": {"this_property": ["Our DFT code, r²SCAN+U single point with electric field gradients (30 atoms, 288 k-points, spin-polarised): 4.1 min on 16 vCPUs (AMD EPYC).", "Our DFT code, r²SCAN+U single point (30 atoms, 288 k-points, spin-polarised): 3.9 min on 16 vCPUs (AMD EPYC).", "Together these used 2.1 vCPU-hours."]}}